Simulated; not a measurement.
{"formula": "Cs3Sc2NpSe6", "space_group": "C2/m", "property": "Mössbauer parameters", "of": {"nucleus": "237Np"}, "method": {"name": "r²SCAN+rVV10", "program": "dft", "known_error": "In our tests its isomer shifts missed 6 measured ones by 6 mm/s on average, of a range of 92."}, "notes": ["The parameters are for atoms at rest. They are calculated with harder PAW data than usual. Velocities are for the γ ray of 59.54 keV. The coupling is eQVzz, for the ground level's tabulated quadrupole moment Q of +3886 mb (Stone, IAEA, INDC(NDS)-0833, 2021).", "The isomer shift is against NpAl₂, from the density at the nucleus by a straight line that is fitted to the measured shifts of 6 sites. So few sites, of which only one is in a metal, make the known error itself unsure. The one of Np(VI) was missed by 16 mm/s when it was left out of the fit. We haven't compared this nucleus's calculated couplings with measured ones.", "Spin–orbit coupling is left out, which can move the gradients at and beside Np. In our tests it moved some heavy elements' by next to nothing, and Bi's in Bi₂Se₃ by over half.", "The gradients are those of the magnetic state, whose order, uneven filling of the orbitals or slight distortion can give a site a gradient or an asymmetry that the structure's symmetry forbids.", "The remaining notes are on the crystal's structure and ground state.", "A partly filled 5f shell has several states in r²SCAN, and a calculation can end in one that is up to 0.1 eV per atom above the lowest, with another gap and another ranking of the magnetic orders.", "The ground state's moments on neptunium are the spins alone, without the orbital moments that spin–orbit coupling brings. The real moments on neptunium, and their order, may be quite different, or they may vanish.", "r²SCAN puts the filled 5f levels of neptunium too high and the empty ones too low, so the real gap may be much wider than r²SCAN's.", "With spin–orbit coupling a gap in r²SCAN+rVV10 is usually too narrow, so it needn't be nearer the real one than the gap without.", "r²SCAN+rVV10 can choose the wrong magnetic order, or give one to a crystal that really has none."], "caution": "The crystal's structure or ground state is in some doubt; see the notes after the results.", "structure": {"cell": {"a": 7.146, "b": 12.371, "c": 8.607, "beta": 106.05}, "sites": [["Cs", "2a", 0, 0, 0], ["Cs", "4g", 0, 0.3373, 0], ["Sc", "4h", 0, 0.1668, 0.5], ["Np", "2d", 0, 0.5, 0.5], ["Se", "4i", 0.2084, 0, 0.6804], ["Se", "8j", 0.2369, 0.3242, 0.6824]], "relaxed_in": "r²SCAN+rVV10", "starting_structure": "a calculated one from the Alexandria database"}, "values": {"sites": {"Np": {"isomer_shift_mm_per_s": 22, "quadrupole_coupling_mm_per_s": null}}}, "ground_state": {"method": "r²SCAN+rVV10", "program": "dft", "energy_above_hull_meV_per_atom": 14, "magnetic_order": "antiferromagnetic"}, "notes_on_the_results": {"notes": ["At Np the calculation gives a quadrupole coupling eQVzz of +27.41 mm/s, from Vzz = +14.0 at 59° to its shortest bond (to Se) and η = 0.19, with Vzz in 10²¹ V/m².", "No quadrupole coupling is given as a value, since the f shell may be partly filled, and this calculation can't be relied on for which of its orbitals are filled.", "No hyperfine field is given, since at Np it usually comes mostly from the 5f electrons' orbital moment, which needs spin–orbit coupling.", "The remaining notes are on the crystal's structure and ground state.", "The ground state's band edges weren't searched for again with spin–orbit coupling, so its gap with that may be too wide."]}, "run_times": {"this_property": ["r²SCAN+rVV10 single point with electric field gradients (24 atoms, 64 k-points, spin-polarised, 800 eV cutoff): 32 min on 32 vCPUs (Intel Xeon)."]}}